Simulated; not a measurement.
{"formula": "CsCuInCl6", "space_group": "C2", "property": "band gap", "method": {"name": "HSE06, without phonons or spin–orbit coupling", "program": "dft", "known_error": "In our tests on 44 magnetic insulators of 3d metals, HSE06 missed the measured gap, mostly an edge of absorption, by 0.7 eV on average, and was usually too wide."}, "notes": ["The least direct gap is taken within one spin.", "HSE06's band edges were sought on its k-mesh, at points where the ground state's bands lie at or near their edges, and where its own levels pointed to a narrower gap. So a place that symmetry doesn't fix is usually taken from those bands, and is only rough.", "Excitations within a partly filled d shell can absorb light far below this gap.", "HSE06 with spin–orbit coupling isn't set up here for magnets.", "Spin–orbit coupling, which is left out, may change this gap.", "Coordinates of k are in the reciprocal axes of the conventional cell.", "The remaining notes are on the crystal's structure and ground state.", "r²SCAN+rVV10 can choose the wrong magnetic order, or give one to a crystal that really has none."], "caution": "The crystal's structure or ground state is in some doubt; see the notes after the results.", "structure": {"cell": {"a": 6.729, "b": 10.6, "c": 7.775, "beta": 95.23}, "sites": [["Cs", "2a", 0, 0, 0], ["Cu", "2b", 0, 0.7034, 0.5], ["In", "2b", 0, 0.3573, 0.5], ["Cl", "4c", 0.129, 0.5481, 0.6814], ["Cl", "4c", 0.18, 0.2197, 0.7146], ["Cl", "4c", 0.1821, 0.854, 0.6594]], "relaxed_in": "r²SCAN+rVV10", "starting_structure": "a calculated one from the Alexandria database"}, "values": {"band_gap_eV": 2.93, "gap_type": "between opposite spins", "valence_top_at": "Γ", "conduction_bottom_at": "near k = (0, 0.67, 0.5)", "least_direct_gap_eV": 3.17, "least_direct_gap_at": "near k = (0, 0.62, 0.5)", "band_gap_with_spin_orbit_eV": null, "sizes_of_the_largest_moments_within_atomic_spheres_μB": {"Cu": 0.67}}, "ground_state": {"method": "r²SCAN+rVV10", "program": "dft", "energy_above_hull_meV_per_atom": 51, "band_gap_eV": 1.2, "magnetic_order": "ferromagnetic", "kind_of_order_is_decided_in_this_method": false}, "notes_on_the_results": {"notes": ["The valence top is in the majority spin, and the conduction bottom in the other.", "The remaining notes are on the crystal's structure and ground state.", "The magnetic order is undecided, since the lowest states are too close to rank with confidence."]}, "run_times": {"this_property": ["HSE06 single point with band energies (9 atoms, 24 k-points, bands at 4 k-points, spin-polarised): 41 s on 16 vCPUs (Intel Xeon)."]}}